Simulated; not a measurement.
{"kind": "the pinning of a ferroelectric domain wall by a point defect", "material": "HfO₂", "phase": "the polar orthorhombic phase (Pca2₁), with its long axis a, its polar and spacer layers of oxygen stacked along b, and its polar axis c. Its non-polar parent is taken as the cubic fluorite", "condition": "a bulk crystal strained across its polar axis, by −2% in both directions, with c relaxed, as in a film", "wall": "180° wall on (010), with the tetragonal pattern kept and the polar layers in register", "domains": "B is A under the operation (−a,b,−c) about a cation's site of the cubic fluorite. The tetragonal pattern is the oxygen columns' alternating shift along a.", "route": "As the wall moves, each oxygen stays within its own tetrahedron of cations.", "defect": "a vacancy of O, with a charge of +2", "site": "at (0.25, 0.75, 0.25) of the non-polar parent's cell. The oxygen's site has 3 cation neighbours in A and 3 in B", "method": "Plane-wave PAW DFT at 0 K, with no applied field and no zero-point energy, in our DFT code, whose builds are named with the runs below. The main method is r²SCAN+rVV10, on whose forces the structures were relaxed. The periodic cell has 216 sites and two walls, and is 44 Å long. Its vectors are held at the clean cell's, midway through a step. The defect repeats every 7.2 Å along the wall, one to 52 Å², and every energy is for that area. A uniform background balances its charge, with no correction. Its images make a charged sheet, whose field can attract a wall that is more polarisable than a domain. One wall was put at 4 places, 4.9 Å apart. At each, the defect began on its own site, wherever the switching had carried that, and its diffusion wasn't searched. Deep in a domain the defect lies 12.3 Å or more from either wall. Each time DFT relaxed it, the learned potential PET-MAD then relaxed 11 shaken copies, and DFT tried the lowest other forms that it found, and those from the wall's other places, if any. PET-MAD also relaxed up to 22 starts each time with one nearby oxygen moved by about 1 Å. DFT tried up to three low forms from those, and any like forms from the other places, short of a hop, which lowered none of the structures. Switching carries the defect along, and a wall that leaves it behind wasn't calculated. A wall's stated distance leaves out any slide or lean of under a fifth of a step. At its lowest place, the host's moves and any empty site count from a clean cell whose wall lies only about there, which can shift them by 0.1 Å or more. A climbing elastic band joins each place to the next. It began on the clean wall's path, and on another too where PET-MAD found a lower one from other orders of the moving rows. The values in r²SCAN, PBEsol, LDA and HSE06 are single points on the main method's structures, stretched to each one's own lattice, which tend to agree better than separate relaxations would. At this wall the LDA can favour the form halfway through a step, where it usually has no point. So its barriers, which count from a band's ends, can lie far under its highest climbs, as they did by 21 to 69% in three alloys that are rich in Zr. Our DFT code's energies are on a shifted 2×2×1 k-mesh, at a cutoff of 540 eV (510 in HSE06). Its search for lower electronic states was on for each of those points, which were closed shells, without spin.", "numerical_checks": "For 55 cases in AlN, GaN and ZnO, a cell of 1.5 or 2 times the area, with longer columns, changed 54 bindings by 0.012 eV on average (7% of their mean size, and 0.15 eV at most, though some under 0.04 eV rose by half or more), and one by 0.22 eV, or 46% (GaN's N vacancy with a charge of +3, which took another form in the wider cell). But the barrier through the defect, less the clean wall's, fell in 46 of the 47 that have one, on average by about 100% of its mean size, and in nine enough to change its sign. For three defects in PbTiO₃, at 2.25 times the area, those two changes were 27% and 87%. For six at HfO₂'s Pbca wall, at twice the area, they were 7% and 104%, and for a charged vacancy the second changed sign. At another of HfO₂'s (010) walls three bindings fell by 8 to 38%, most for a charged vacancy that had held the wall partway through a step. So barriers, and such bindings, hold only for the cell that is named. Other walls of fluorites, and the niobates, hadn't been compared so. In 16 cases VASP's bindings on the same structures differed by 4% on average. Three times as many shaken copies changed none of 15 defects in AlN, HfO₂ and PbTiO₃ by over 1 meV, but shakes can miss a lower form altogether. Only fluorites can have had such starts, and the method says if they did. ", "series": ["The 180° wall on (010), with the tetragonal pattern kept and the polar layers in register, moving so that each oxygen stays within its own tetrahedron of cations, in HfO₂, a bulk crystal strained across its polar axis, by −2% in both directions, with c relaxed, as in a film, with a defect at (0.25, 0.75, 0.25) of the non-polar parent's cell, in a supercell of 216 sites, changing the defect", "The 180° wall on (010), with the tetragonal pattern kept and the polar layers in register, moving so that each oxygen stays within its own tetrahedron of cations, in HfO₂, with a vacancy of O, with a charge of +2, at (0.25, 0.75, 0.25) of the non-polar parent's cell, changing the biaxial strain"], "lab_check": "No measured wall energy, barrier or binding energy was found for HfO₂ or ZrO₂, so these values are unchecked. Of the first twelve 180° walls calculated in Hf₀.₅Zr₀.₅O₂, the main method's lowest is the one that is locally Pbca, which is the one that has been imaged (PMC8814215). That is a weak test, since earlier calculations agree. A preprint's line scans find more La at two of HfO₂'s walls than in the domains (arXiv:2603.15041), and our mark, set beforehand, was that La paired with a vacancy binds by over 0.05 eV at more than half of the walls. It does so at four of the six that were calculated, one of them by only 0.07 eV, and the other two give no binding, since the vacancy hops. That too is weak, as it tests only a sign, and our rule for telling a hop was settled after those runs.", "doubts": ["Some of these results are doubtful; see the notes after them."], "frame": "The wall lies in the xy plane, with the domain A above it and B below, and a step moves it upwards, so that B grows. From the non-polar parent, A's cations are shifted against its anions towards +x, and B's towards −x, and at a 90° wall both towards +z as well. A row is a line of atoms along x.", "meanings": "The binding energy is how far the lowest of the wall's places lies below the defect deep in the domain that it prefers. It's about zero or negative for a defect that repels the wall. It's counted from the named site, and another may be far lower even in a domain. The highest climb is the largest rise from any place to a later one as the wall passes, where steps beyond those calculated are taken to have the clean barrier.", "binding_energy_eV": {"r²SCAN+rVV10": 0.808, "r²SCAN": 0.69, "PBEsol": 0.727, "LDA": 0.884, "HSE06": 0.716}, "energy_deep_in_B_less_that_deep_in_A_eV": {"r²SCAN+rVV10": -0.041, "r²SCAN": -0.024, "PBEsol": -0.053, "LDA": -0.09, "HSE06": -0.041}, "clean_wall's_barrier_eV": {"r²SCAN+rVV10": 0.163, "r²SCAN": 0.19, "PBEsol": 0.131, "LDA": 0.064, "HSE06": 0.136}, "highest_climb_to_pass_the_defect_upwards_and_downwards_eV": {"r²SCAN+rVV10": [0.971, 1.011], "r²SCAN": [0.88, 0.904], "PBEsol": [0.858, 0.91], "LDA": [0.948, 1.038], "HSE06": [0.852, 0.893]}, "agreement": "The methods agree on the sign of the defect's binding energy to the wall, and span 22% of the largest value. The methods agree on the sign of the highest climb to pass the defect, in the harder direction, less the clean wall's barrier, and span 27% of the largest value.", "as_the_wall_passes": {"states": ["defect deep in A", "wall 7.4 Å below the defect", "top of band 1", "wall about centred on the defect", "top of band 2", "wall 7.3 Å above the defect", "defect deep in B"], "energies_eV": {"r²SCAN+rVV10": [0.0, -0.142, -0.131, -0.849, -0.132, -0.142, -0.041], "r²SCAN": [0.0, -0.113, -0.068, -0.713, -0.068, -0.115, -0.024], "PBEsol": [0.0, -0.145, -0.121, -0.78, -0.121, -0.146, -0.053], "LDA": [0.0, -0.203, -0.233, -0.974, -0.234, -0.2, -0.09], "HSE06": [0.0, -0.148, -0.142, -0.757, -0.143, -0.147, -0.041]}}, "in_r²SCAN+rVV10": {"clean_wall_energy_mJ_per_m2": 507, "single_domain": {"lattice_Å": {"a": 5.127, "b": 4.917, "c": 5.111}, "tensile_stress_GPa": {"a": -11.0, "b": -10.3, "c": 0.0}, "change_of_polarisation_as_the_wall_passes_by_Berry_phases_µC_per_cm2": 120.4}, "deep_in_A": {"a vacancy of O": {"distances_of_the_nearest_counter_ions_from_the_empty_site_Å": [2.25, 2.25, 2.33, 3.22]}, "furthest_move_of_a_host_atom": "O, by 0.41 Å"}, "deep_in_B": {"a vacancy of O": {"distances_of_the_nearest_counter_ions_from_the_empty_site_Å": [2.25, 2.28, 2.33, 3.22]}, "furthest_move_of_a_host_atom": "O, by 0.39 Å"}, "at_the_lowest_of_the_wall's_places": {"a vacancy of O": {"distances_of_the_nearest_counter_ions_from_the_empty_site_Å": [2.15, 2.15, 2.54, 2.56]}, "furthest_move_of_a_host_atom": "O, by 0.54 Å"}}, "from_the_last_filled_level_to_the_first_empty_one_on_the_k-mesh_deep_in_A_deep_in_B_and_at_the_lowest_place_eV": {"about": "The charged sheet bends the bands across this cell, which can narrow these by 1 eV or more, and in a squat cell its images can widen them. So they're neither the crystal's gap nor a lone defect's level.", "r²SCAN+rVV10": [2.79, 2.85, 3.63], "HSE06": [3.73, 3.8, 4.62], "with_the_walls_and_no_defect": {"r²SCAN+rVV10": 5.03, "HSE06": 6.16}}, "structure_in_r²SCAN+rVV10": {"about": "The atoms within 3.9 Å of the defect at the lowest of the wall's places, in Å from it.", "atoms": ["O 0.037 -0.534 2.055", "O -0.018 -0.532 -2.070", "Hf -1.295 1.023 -1.376", "Hf 1.314 1.023 1.359", "O 0.009 2.301 -0.009", "O -2.311 -0.550 -0.153", "O 2.328 -0.550 0.136", "Hf -1.411 -1.697 1.255", "O 0.009 -2.557 -0.009", "Hf 1.430 -1.696 -1.273", "O -0.189 1.996 2.434", "O 0.207 1.998 -2.452", "O -2.578 1.962 -0.027", "O 2.596 1.962 0.009", "O -2.627 -0.113 2.443", "O 2.462 -0.081 2.621", "O -2.440 -0.078 -2.641", "O 2.646 -0.111 -2.461"]}, "notes_on_the_results": {"doubts": ["By symmetry the defect's site is alike in both domains, so the 0.04 eV between them comes from the cell's size, the walls' potential or a missed form.", "The potential steps by 0.02 V at the wall, and the periodic cell distorts that, which can move this charged defect's energies by about 0.02 eV.", "At 2 of its places the flat wall was no minimum, and all or part of it moved with no barrier.", "At its lowest place the wall is partway through a step. Holding it there costs more for a larger area, so the binding depends on the defects' spacing."]}, "run_times": ["r²SCAN+rVV10 relaxation of the unit cell in our DFT code, with starts or steps proposed by the learned potential PET-MAD, and its Berry phases, 2 runs (12 atoms): 73 to 84 s each on 8 vCPUs (AMD EPYC).", "r²SCAN+rVV10 relaxations and elastic bands of a clean wall in our DFT code, with starts or steps proposed by the learned potential PET-MAD and a rough term for long-range fields (108 atoms): 6,459 s on 16 vCPUs (Intel Xeon).", "r²SCAN+rVV10 single points in our DFT code, with a search for lower electronic states, 3 runs (108 to 216 atoms): 541 to 3,268 s each on 16 vCPUs (AMD EPYC, AMD EPYC 9755).", "r²SCAN+rVV10 relaxations and elastic bands of the clean wall in the defect's cell, in our DFT code, with starts or steps proposed by the learned potential PET-MAD (216 atoms): 3,916 s on 32 vCPUs (AMD EPYC).", "r²SCAN+rVV10 relaxations of the defect with the wall at one place, in our DFT code, with starts or steps proposed by the learned potential PET-MAD, 6 runs (215 atoms): 984 to 1,867 s each on 16 vCPUs (AMD EPYC, Intel Xeon).", "r²SCAN+rVV10 relaxations in our DFT code, where the defect's forms at the wall's places differed, from each other's (215 atoms): 3,114 s on 16 vCPUs (Intel Xeon).", "a search by the learned potential PET-MAD for forms of the defect with one anion moved far, and r²SCAN+rVV10 relaxations in our DFT code of any low ones, 6 runs: 211 to 451 s each on 16 vCPUs (AMD EPYC, Intel Xeon).", "r²SCAN+rVV10 elastic bands of one step of the wall, in our DFT code, with starts or steps proposed by the learned potential PET-MAD, 2 runs (215 atoms): 3,993 to 6,318 s each on 16 vCPUs (AMD EPYC, Intel Xeon).", "r²SCAN relaxation of the unit cell in our DFT code, with starts or steps proposed by the learned potential PET-MAD, and its Berry phases, 2 runs (12 atoms): 61 to 83 s each on 8 vCPUs (AMD EPYC).", "r²SCAN single points in our DFT code, with a search for lower electronic states, 2 runs (215 to 216 atoms): 3,166 to 4,729 s each on 16 vCPUs (AMD EPYC 9755, Intel Xeon).", "PBEsol relaxation of the unit cell in our DFT code, with starts or steps proposed by the learned potential PET-MAD, and its Berry phases, 2 runs (12 atoms): 63 to 74 s each on 8 vCPUs (AMD EPYC).", "PBEsol single points in our DFT code, with a search for lower electronic states, 2 runs (215 to 216 atoms): 607 to 955 s each on 16 vCPUs (AMD EPYC, AMD EPYC 9755).", "LDA relaxation of the unit cell in our DFT code, with starts or steps proposed by the learned potential PET-MAD, and its Berry phases, 2 runs (12 atoms): 55 to 128 s each on 8 vCPUs (AMD EPYC).", "LDA single points in our DFT code, with a search for lower electronic states, 2 runs (215 to 216 atoms): 327 to 607 s each on 16 vCPUs (Intel Xeon).", "HSE06 relaxation of the unit cell in our DFT code, with starts or steps proposed by the learned potential PET-MAD, 2 runs (12 atoms): 63 to 91 s each on 8 vCPUs (AMD EPYC, Intel Xeon).", "HSE06 single points in our DFT code, with a search for lower electronic states (216 atoms): 4,489 s on 32 vCPUs (AMD EPYC).", "HSE06 single points in our DFT code, with a search for lower electronic states (215 atoms): 234 s on one H100."]}